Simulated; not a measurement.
{"formula": "Cu3PSe2S2", "space_group": "Pmn2_1", "property": "point defect", "of": {"defect": "interstitial H"}, "method": {"name": "HSE06 supercell at one k-point, with the atoms held where r²SCAN left them after a search in PBEsol, and corrected for its size", "program": "VASP 6.6.1, with our DFT code for the band gap and the permittivities, and pydefect 0.10.1 for the correction", "known_error": "Hydrogen's levels were 0.09 eV from measured ones on average in eight semiconductors."}, "notes": ["Charges from +1 to −1 were calculated, in a supercell of 64 atoms whose images lie 11.6 Å apart. There, at one mean-value k-point, away from Γ, VASP relaxed twelve defect structures with PBEsol, and then, with r²SCAN, the best at each charge that the defect held. A relaxation stops, often at its first step in the second functional, once it is predicted to gain under 4 meV more in the first or 8 meV in the second, and that gain is counted. One that runs out of steps may have up to 50 meV left. The size correction (after Kumagai and Oba) uses a static permittivity of 11.4 to 11.8 by axis.", "Only its likeliest places were calculated, so a lower one may have been missed. Only the nearest neighbours are listed, so longer bonds may be left out.", "The remaining notes are on the crystal's structure and ground state.", "r²SCAN puts Cu's and Ag's filled d levels too high, so such a compound's gap is typically 0.6 to 1.1 eV too narrow, and can close."], "values": {"host_band_gap_eV": 1.57, "stable_charges": [1, -1], "transition_levels": [{"charges": "+1/-1", "above_valence_band_eV": 0.77, "below_conduction_band_eV": 0.81}]}, "structure": {"cell": {"a": 7.371, "b": 6.509, "c": 6.238}, "sites": [["Cu", "2a", 0, 0.1721, 0], ["Cu", "4b", 0.2476, 0.3406, 0.4621], ["P", "2a", 0, 0.8188, 0.492], ["Se", "2a", 0, 0.1435, 0.6127], ["Se", "2a", 0, 0.8241, 0.1311], ["S", "4b", 0.2348, 0.6623, 0.6016]], "relaxed_in": "r²SCAN", "starting_structure": "a calculated one from the Materials Project"}, "ground_state": {"method": "r²SCAN", "program": "our DFT code", "energy_above_hull_meV_per_atom": 19, "magnetic_order": "none"}, "notes_on_the_results": {"notes": ["VASP then ran HSE06 on three of the defect's structures and on the perfect cell, with the atoms held. Those are the states that were stable in r²SCAN or might become so, and the hybrid hasn't tested any other charge. The valence-band top is the perfect cell's highest level, moved by r²SCAN's step from its k-point to the true top, and the gap of 1.6 eV is HSE06's by our DFT code.", "As the Fermi level rises through the gap, the defect's charge goes from +1 to −1. (+1/−1) lies 0.77 eV above the valence-band top and 0.81 eV below the conduction-band bottom. It takes more than one electron at once (negative U), and there the charge 0 lies 0.38 eV higher.", "Counting from the valence-band top, the study from r²SCAN's energies, in the same gap, has (+1/−1) at 0.71 eV.", "At a charge of +1, it has 1 S at 1.37 Å, and one Cu atom has moved 0.9 Å away from it. At a charge of −1, it has 1 P at 1.43 Å."]}, "run_times": {"this_property": ["Our DFT code, r²SCAN single point (16 atoms, 36 k-points): 16 s on 4 vCPUs (Intel Xeon Platinum 8488C).", "Our DFT code, HSE06 single point with band energies (16 atoms, 54 k-points, bands at 3 k-points): 4.8 min on 16 vCPUs (Intel Xeon).", "Our DFT code, r²SCAN single point with band energies (16 atoms, 64 k-points, bands at 4 k-points): 5 s on 16 vCPUs (AMD EPYC).", "Our DFT code, r²SCAN DFPT Γ-point phonons, permittivity and Born charges with their ground state (16 atoms, 96 k-points, 504-point k-mesh for the density and further k-points of its own for the field's response): 4.5 min on 16 vCPUs (AMD EPYC).", "pydefect, finite-size charge corrections, 14 runs: 2 to 4 s each on 4 vCPUs, summing to 35 s.", "Its runs, timed or not, include those on the perfect crystal, and the semilocal search for the defect's structures."]}}